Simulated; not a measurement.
{"material": "amorphous Ga₂O₃", "defect": "Fe in place of Ga", "method": "These results are calculated by density functional theory, in the hybrid HSE06 unless a key names another functional. The film is modelled by 6 periodic cells, with no surface, which were chosen from 8 for a low energy and a wide gap. First the learned potential PET-MAD-S 1.6 quenched them from the melt at about 50 K/ps, with springs to keep hot anions from pairing. r²SCAN then aged each by keeping whichever of over 100 local disturbances lowered it, and r²SCAN+rVV10 relaxed it to zero stress. Plain r²SCAN then relaxed its atoms once more. Each site is a random Ga atom of a cell. The film only relaxes about the defect, and isn't melted or annealed with it, so an impurity that was there during growth may be bonded otherwise. Our plane-wave PAW DFT code relaxed each charge at fixed volume and spin, first in r²SCAN (500 eV) from distorted starts and from the neighbouring charges' structures, and then in HSE06 (450 eV) from the best of those, at the k-point (¼, ¼, ¼), with Γ too for the band edges. Spin–orbit coupling and zero-point motion are left out. Charged cells have Kumagai and Oba's correction, and vertical levels that of Gake et al., both in our own code, with the film's dielectric constants from perturbation theory in r²SCAN, at Γ in one to three of its cells.", "known_error": "In our tests, mostly on vacancies, H and main-group guests in oxides and nitrides, a site's thermodynamic level in HSE06 moved by 0.05 eV in VASP at the same structures (root mean square), by 0.2 in a cell four times as large, and by 0.2 with 60% more starts, which moved a mean of six sites by 0.1. Most hardly moved, and a few by 1 eV or more. Those starts moved HSE06's vertical levels by 0.4 eV, and formation energies in both HSE06 and r²SCAN by 0.2, apart from two sites in Si₃N₄. Where we compared them, HSE06's gaps of such cells lay from about 1.5 eV under measured ones (SiO₂ and AlN) to about 1 over (Nb₂O₅), so whether a level near an edge is in a real film's gap isn't settled.", "check_against_measurements": "In HSE06, eleven vertical levels in amorphous oxides were 0.9 eV from measured absorption, photoemission and detrapping energies (root mean square), which misses our bar of 0.6, though an absorption also has the attraction that these leave out. The error in a change was 1.2 eV, against 2.1 for predicting none. HSE06's thermodynamic levels in two silicate glasses failed against redox potentials in melts: under 80% of pairs were in order, and changes were worse than predicting none. A melt compensates each charge and these cells don't, and the errors follow the defect's charge, by about 1 eV for each unit.", "definitions": "A level is the Fermi level at which two relaxed charges are equal in energy, whatever barrier lies between them. A vertical level keeps the atoms of its first charge, and has no attraction between electron and hole. Each method's edges are its own highest filled and lowest empty levels of the same cell with nothing added. They can be tail states, and they and the film's own traps can lie on the miscoordinated atoms that a fast quench leaves. U is the level at which a charge gains an electron less that at which it loses one. It is given only at sites where every carrier is on or beside the defect, and the spin on the Fe changes in both steps with no bond between anions made or broken, so its mean needn't be the difference of the mean levels. A carrier counts as spread if under about half of it lies in a sphere of 15 atoms' volume. So small a cell can't hold a shallow, hydrogen-like state. A state with no unpaired electron is spin-restricted. Each method has its own state of each charge, which is the lowest that it found, except that one with a spread carrier has to be 0.7 eV lower to count, and one with a carrier trapped elsewhere 0.5 eV. Charges that weren't tried can be lower, as the film itself can trap further carriers. A bond is any contact within 0.45 Å of the covalent radii's sum that no third atom bridges at over 80°. Formation energies have the Fermi level at the method's own valence edge, and exchange atoms with bcc Fe and α-Ga. They leave out what the glass itself gained, where undoing the defect shows a gain. If the Fe held all the change, its formal valence would be the charge plus 3. An atom's spin or share is that in its Voronoi cell.", "charges_tried": ["+1", "0", "−1", "−2"], "site": "2 of 6", "place_angstrom": [10.03, 5.46, 1.34], "bonds_of_the_Ga_that_was_there_in_r2scan": "O at 1.83, O at 1.83, O at 1.83, O at 1.88 Å", "the_host_cells_atoms_by_number_of_bonds_in_r2scan": {"Ga": {"4": 19, "5": 19, "6": 4}, "O": {"2": 2, "3": 53, "4": 8}}, "structure_before_relaxing_made_from_the_r2scan_host": {"lattice_angstrom": [[10.772, 0.074, 0.26], [0.074, 10.744, 0.221], [0.26, 0.223, 10.659]], "positions_angstrom": {"Ga1": [8.66, 9.15, 8.93], "Ga2": [5.09, 0.14, 0.2], "Ga3": [2.61, 4.61, 4.23], "Ga4": [6.27, 3.37, 10.54], "Ga5": [1.39, 2.46, 10.1], "Ga6": [2.58, 6.67, 6.36], "Ga7": [7.23, 2.0, 4.93], "Ga8": [5.84, 1.56, 8.2], "Ga9": [8.7, 2.37, 1.81], "Ga10": [0.92, 3.1, 2.36], "Ga11": [4.63, 1.23, 5.63], "Ga12": [4.9, 5.85, 9.79], "Ga13": [5.24, 5.26, 2.27], "Ga14": [0.95, 8.96, 5.02], "Ga15": [7.4, 4.46, 7.57], "Ga16": [3.65, 9.39, 5.98], "Ga17": [5.76, 6.94, 7.0], "Ga18": [5.61, 9.08, 8.8], "Ga19": [10.11, 10.98, 7.26], "Ga20": [9.74, 5.95, 9.29], "Ga21": [10.93, 10.79, 10.36], "Ga22": [0.41, 8.39, 1.91], "Ga23": [4.31, 2.28, 2.69], "Ga24": [1.49, 1.57, 4.85], "Ga25": [3.27, 7.55, 3.47], "Ga26": [2.95, 7.79, 0.25], "Ga27": [2.09, 5.26, 9.38], "Ga28": [6.81, 7.63, 3.38], "Ga29": [5.12, 10.07, 3.13], "Ga30": [4.14, 4.08, 7.22], "Ga31": [7.16, 9.95, 5.97], "Ga32": [2.99, 10.2, 9.19], "Ga33": [10.86, 6.23, 4.3], "Ga34": [8.72, 1.88, 9.46], "Ga35": [8.7, 7.21, 5.88], "Ga36": [10.79, 3.38, 7.6], "Ga37": [7.86, 4.56, 4.27], "Ga38": [0.92, 8.17, 8.23], "Ga39": [8.25, 9.91, 1.34], "Ga40": [9.87, 0.3, 3.76], "Ga41": [7.17, 7.0, 0.48], "O42": [4.91, 7.31, 8.68], "O43": [9.12, 5.75, 4.71], "O44": [6.49, 4.9, 9.56], "O45": [9.9, 7.72, 8.8], "O46": [0.0, 9.32, 3.41], "O47": [5.4, 2.18, 4.23], "O48": [10.19, 9.26, 0.9], "O49": [7.25, 8.33, 9.73], "O50": [1.88, 8.6, 6.65], "O51": [7.67, 6.41, 7.15], "O52": [7.63, 8.35, 4.84], "O53": [10.49, 6.78, 2.52], "O54": [9.76, 1.83, 7.86], "O55": [1.87, 6.68, 4.57], "O56": [4.22, 7.48, 5.95], "O57": [7.63, 2.39, 0.34], "O58": [6.4, 0.94, 6.41], "O59": [3.78, 5.7, 3.22], "O60": [2.92, 0.62, 5.48], "O61": [0.81, 2.96, 5.79], "O62": [2.79, 2.83, 3.59], "O63": [4.08, 10.0, 7.77], "O64": [4.41, 2.29, 7.21], "O65": [3.24, 6.23, 10.67], "O66": [2.99, 4.82, 6.01], "O67": [8.68, 9.83, 7.24], "O68": [0.93, 4.59, 3.46], "O69": [6.25, 10.74, 9.34], "O70": [5.49, 6.38, 0.83], "O71": [2.75, 9.14, 4.31], "O72": [7.65, 3.6, 5.84], "O73": [6.44, 10.37, 1.71], "O74": [6.34, 8.75, 7.12], "O75": [7.81, 8.09, 1.88], "O76": [0.24, 10.02, 8.37], "O77": [5.3, 10.18, 4.97], "O78": [8.8, 10.69, 10.13], "O79": [8.27, 0.46, 4.75], "O80": [1.9, 0.68, 9.81], "O81": [10.39, 1.86, 10.51], "O82": [0.31, 10.75, 5.48], "O83": [5.05, 8.21, 3.03], "O84": [5.1, 2.04, 10.06], "O85": [1.62, 6.39, 7.92], "O86": [5.66, 5.04, 6.9], "O87": [9.98, 3.72, 1.88], "O88": [4.32, 9.54, 10.5], "O89": [10.46, 7.62, 5.7], "O90": [0.43, 1.56, 3.26], "O91": [6.69, 5.75, 3.37], "O92": [9.4, 4.57, 8.15], "O93": [3.77, 4.57, 8.93], "O94": [4.09, 0.6, 1.95], "O95": [7.28, 2.7, 8.48], "O96": [0.46, 5.71, 10.17], "O97": [2.0, 8.68, 9.66], "O98": [8.96, 0.56, 2.13], "O99": [8.76, 5.98, 10.94], "O100": [7.85, 2.97, 3.35], "O101": [5.19, 3.55, 1.62], "O102": [2.24, 8.05, 1.91], "O103": [1.3, 3.58, 8.66], "O104": [1.89, 3.05, 0.83], "Fe105": [10.03, 5.46, 1.34]}}, "gap_in_hse06_ev": 3.72, "gap_in_r2scan_ev": 2.51, "levels": [{"charges": "+1/0", "above_valence_edge_in_hse06_ev": 0.73, "below_conduction_edge_in_hse06_ev": 2.99, "above_valence_edge_in_r2scan_ev": -0.08, "notes_on_hse06": ["Here a carrier lies mainly on the film's atoms beyond the defect's first neighbours at charge +1, in a trap that the film has anyway or that the defect made."]}, {"charges": "0/−1", "above_valence_edge_in_hse06_ev": 3.24, "below_conduction_edge_in_hse06_ev": 0.48, "above_valence_edge_in_r2scan_ev": 2.65}, {"charges": "−1/−2", "above_valence_edge_in_hse06_ev": null, "below_conduction_edge_in_hse06_ev": null, "above_valence_edge_in_r2scan_ev": 4.01, "notes_on_hse06": ["Here there is no value, as a carrier is spread over the cell at charge −2."]}], "vertical_levels": [{"from_charge": "0", "to_charge": "−1", "above_valence_edge_in_hse06_ev": 4.25, "below_conduction_edge_in_hse06_ev": -0.53, "notes_on_hse06": ["Here it lies within the conduction band."]}, {"from_charge": "−1", "to_charge": "0", "above_valence_edge_in_hse06_ev": 2.18, "below_conduction_edge_in_hse06_ev": 1.53}], "states_in_hse06": [{"charge": "+1", "unpaired_electrons": 6, "carriers": "some trapped elsewhere in the film", "lowest_of_the_charges_tried_at_fermi_levels": "below 0.73 eV", "formation_energy_in_r2scan_ev": 1.39, "correction_included_in_hse06_ev": 0.2, "bonds_of_the_added_Fe": "O at 1.85, O at 1.85, O at 1.86, O at 1.92 Å", "atoms_with_most_spin": [{"atom": "Fe105", "spin": 4.23}, {"atom": "O44", "spin": 0.75, "from_the_added_atom_angstrom": 4.5, "bonds": "Ga at 1.86, Ga at 1.90 Å"}, {"atom": "O70", "spin": 0.19, "from_the_added_atom_angstrom": 4.5, "bonds": "Ga at 1.85, Ga at 1.85, Ga at 2.03 Å"}, {"atom": "O96", "spin": 0.19, "from_the_added_atom_angstrom": 1.8, "bonds": "Fe at 1.85, Ga at 1.85, Ga at 1.88 Å"}], "other_minima": [{"uncorrected_energy_over_this_in_hse06_ev": 0.69, "unpaired_electrons": 4, "carriers": "on or beside the defect"}], "unpaired_electrons_tried_in_either_method": [0, 2, 4, 6], "starts": {"HSE06": 3, "r²SCAN": 20}, "largest_force_ev_per_angstrom": 0.01, "relaxed_positions_of_atoms_that_moved_over_0.15_angstrom": {"Ga4": [6.2, 3.25, 10.75], "Ga15": [7.55, 4.43, 7.37], "O44": [6.39, 4.88, 9.86], "O70": [5.56, 6.23, 0.78], "O86": [5.73, 5.0, 7.16], "O95": [7.25, 2.85, 8.52]}}, {"charge": "0", "unpaired_electrons": 5, "carriers": "on or beside the defect", "lowest_of_the_charges_tried_at_fermi_levels": "above 0.73 eV and below 3.24 eV", "formation_energy_in_r2scan_ev": 1.31, "bonds_of_the_added_Fe": "O at 1.85, O at 1.86, O at 1.86, O at 1.91 Å", "atoms_with_most_spin": [{"atom": "Fe105", "spin": 4.22}, {"atom": "O96", "spin": 0.19, "from_the_added_atom_angstrom": 1.9, "bonds": "Fe at 1.85, Ga at 1.87, Ga at 1.89 Å"}, {"atom": "O87", "spin": 0.18, "from_the_added_atom_angstrom": 1.9, "bonds": "Ga at 1.85, Fe at 1.86, Ga at 1.95 Å"}, {"atom": "O53", "spin": 0.16, "from_the_added_atom_angstrom": 1.9, "bonds": "Ga at 1.84, Fe at 1.86, Ga at 1.89 Å"}], "unpaired_electrons_tried_in_either_method": [1, 3, 5], "starts": {"HSE06": 2, "r²SCAN": 17}, "largest_force_ev_per_angstrom": 0.033}, {"charge": "−1", "unpaired_electrons": 4, "carriers": "on or beside the defect", "lowest_of_the_charges_tried_at_fermi_levels": "above 3.24 eV", "formation_energy_in_r2scan_ev": 3.95, "correction_included_in_hse06_ev": 0.16, "bonds_of_the_added_Fe": "O at 1.91, O at 1.92, O at 1.99, O at 2.05 Å", "atoms_with_most_spin": [{"atom": "Fe105", "spin": 3.66}], "unpaired_electrons_tried_in_either_method": [0, 2, 4], "starts": {"HSE06": 1, "r²SCAN": 13}, "largest_force_ev_per_angstrom": 0.032, "relaxed_positions_of_atoms_that_moved_over_0.15_angstrom": {"O53": [10.51, 6.91, 2.62], "O87": [9.98, 3.56, 1.83], "Fe105": [10.02, 5.45, 1.49]}}, {"charge": "−2", "unpaired_electrons": 5, "carriers": "some spread over the cell", "formation_energy_in_r2scan_ev": 7.96, "bonds_of_the_added_Fe": "O at 1.91, O at 1.92, O at 1.99, O at 2.05 Å", "atoms_with_most_spin": [{"atom": "Fe105", "spin": 3.66}], "other_minima": [{"uncorrected_energy_over_this_in_hse06_ev": 0.0, "unpaired_electrons": 3}, {"uncorrected_energy_over_this_in_hse06_ev": 0.72, "unpaired_electrons": 5, "carriers": "on or beside the defect"}], "unpaired_electrons_tried_in_either_method": [1, 3, 5], "starts": {"HSE06": 3, "r²SCAN": 14}, "largest_force_ev_per_angstrom": 0.031, "relaxed_positions_of_atoms_that_moved_over_0.15_angstrom": {"O53": [10.49, 6.91, 2.63], "O87": [9.98, 3.56, 1.82], "Fe105": [10.01, 5.45, 1.49]}}]}